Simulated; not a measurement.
{"formula": "YbBr2", "space_group": "Pbca", "property": "large polarons", "method": {"name": "r²SCAN+rVV10, by Fröhlich's model and Feynman's solution of it, from the band masses, the Born charges and the vibrations at Γ, with the response to a field in r²SCAN", "program": "dft", "known_error": "In our tests on six simple semiconductors and halides, the electrons' coupling lay within 20% of the value that follows from measurements in five (listed by Devreese, arXiv:cond-mat/0004497) and was half of it in CuCl (whose measured phonon we took from memory), and holes, edges of d or f bands and compounds of Pb, Bi or Po weren't tested."}, "notes": ["Spin–orbit coupling is left out. Where an edge is made of the levels of Br, other than s levels, it can change that carrier's mass severalfold, and the other values change with the mass.", "Masses are in electron masses, at the polar phonons' energy from each band edge, and α is the Fröhlich coupling. The model leaves out short-range forces, which can trap a carrier whatever its α.", "Here k is in the reciprocal vectors of the cell that is given.", "The remaining notes are on the crystal's structure and ground state.", "A real form can lie above another if it is made at high pressure or temperature. DFT can also misrank two forms, as r²SCAN puts rutile above anatase, and hcp Co above bcc.", "r²SCAN binds trivalent Yb too weakly, by about 0.6 eV for each Yb atom beyond its usual error, and divalent YbCl₂ by 0.4, in our tests against measurement.", "r²SCAN puts ytterbium's filled 4f states too high, so the real gap may be much wider than r²SCAN's.", "With spin–orbit coupling a gap in r²SCAN+rVV10 is usually too narrow, so it needn't be nearer the real one than the gap without."], "caution": "Some of these results are doubtful; see the notes after them.", "structure": {"cell": {"a": 6.985, "b": 13.496, "c": 7.279}, "sites": [["Yb", "8c", 0.223, 0.1097, 0.0517], ["Br", "8c", 0.0068, 0.0346, 0.7316], ["Br", "8c", 0.1615, 0.7039, 0.3918]], "relaxed_in": "r²SCAN+rVV10", "starting_structure": "a calculated one from the Materials Project"}, "values": {"electron_frohlich_coupling": 1.82, "electron_polaron_binding_meV": 31, "electron_polaron_mass_m_e": 0.4, "hole_frohlich_coupling": null, "hole_polaron_binding_meV": null, "hole_polaron_mass_m_e": null, "mean_longitudinal_polar_phonon_meV": 17}, "ground_state": {"method": "r²SCAN+rVV10", "program": "dft", "energy_above_hull_meV_per_atom": 11, "magnetic_order": "none"}, "notes_on_the_results": {"notes": ["ε∞ is 4.19 and ε₀ is 8.31, and 1/ε∞ − 1/ε₀, as a mean over directions, is 0.118. The longitudinal polar modes that screen most lie between 9 and 21 meV.", "Electrons, at Γ: the conductivity mass is 0.28, and α uses ⟨√m⟩² = 0.28. Summed over the polar modes, α is 1.82, and with a mean phonon of 17 meV the length √(ħ/2mω) is 28.4 Å. The polaron is bound by 31.1 meV, and its mass is 0.40.", "Holes, at the zone-boundary point k = (0.5, 0, 0): their bands are flat in some direction, so they have no mass, and the model doesn't apply.", "A semilocal functional puts the filled 4f levels of Yb too high, which tends to make the screening too strong. A hole in those levels may really stay on one atom, which the model leaves out.", "With so narrow a calculated gap, ε∞ and a light band's mass can be far off, and the polarons' values with them.", "The remaining notes are on the crystal's structure and ground state.", "The crystal lies 11 meV per atom above another structure of this formula, one built by analogy with a form of YbI₂, in space group P-3m1.", "The ground state's band edges weren't searched for again with spin–orbit coupling, so its gap with that may be too wide."]}, "run_times": {"this_property": ["r²SCAN+rVV10 finite-difference Γ-point phonons with their ground state (24 atoms, 36 k-points): 18 min on 16 vCPUs (AMD EPYC).", "r²SCAN DFPT permittivity and Born charges with their ground state (24 atoms, 36 k-points, 144-point k-mesh for the field's response in a reduced basis): 7.0 min on 16 vCPUs (AMD EPYC).", "r²SCAN+rVV10 single point with band energies, 2 runs (24 atoms, 18 k-points, bands at 56 k-points): 20 to 23 s each on 16 vCPUs (AMD EPYC).", "r²SCAN+rVV10 single point with band energies, 2 runs (24 atoms, 18 k-points, bands at 4 k-points): 35 to 37 s each on 4 vCPUs (Intel Xeon).", "Together these used 6.8 vCPU-hours."]}}